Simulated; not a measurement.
{"formula": "Be2Am2SiO7", "space_group": "P-42_1m", "property": "band gap", "method": {"name": "HSE06, without phonons or spin–orbit coupling", "program": "our DFT code", "known_error": "We have no test on such magnets, and in our tests on four magnetic dioxides of actinides HSE06 missed the measured gap by 0.3 eV on average."}, "notes": ["Whether the gap is direct is judged in the zone of the magnetic cell, which is twice as large as the crystal's primitive cell and folds its bands.", "With americium this gap may depend on the code: in our one test, of its diiodide, VASP's was 0.4 eV narrower than our DFT code's.", "HSE06 with spin–orbit coupling isn't set up here for magnets.", "Spin–orbit coupling, which is left out, splits a partly filled f shell, and may change this gap markedly.", "The remaining notes are on the crystal's structure and ground state.", "Nearly all the compounds of Am from which the hull is built are copies of like elements' compounds, so a missing competing phase is likelier than usual.", "A partly filled 5f shell has several states in r²SCAN, and a calculation can end in one that is up to 0.1 eV per atom above the lowest, with another gap and another ranking of the magnetic orders. In our tests against measurement, r²SCAN bound trivalent americium too weakly, by about 0.8 eV for each Am atom, and tetravalent by 0.4. So it can make americium divalent where it really isn't.", "The ground state's moments on americium are the spins alone, without the orbital moments that spin–orbit coupling brings. In trivalent americium, the usual kind, the orbital moment cancels the spin, so americium may really have no moment.", "r²SCAN puts the filled 5f levels of americium too high and the empty ones too low, so the real gap may be much wider than r²SCAN's, as it was by 1.5 to 2 eV in our tests of three dioxides.", "The ground state's band edges weren't searched for again with spin–orbit coupling, so its gap with that may be too wide. The ground state's two gaps alone don't show whether spin–orbit coupling has inverted the bands.", "r²SCAN can choose the wrong magnetic order, or give one to a crystal that really has none."], "structure": {"cell": {"a": 7.437, "c": 4.89}, "sites": [["Be", "4e", 0.1359, 0.6359, 0.0362], ["Am", "4e", 0.3393, 0.8393, 0.495], ["Si", "2a", 0, 0, 0], ["O", "2c", 0, 0.5, 0.1665], ["O", "4e", 0.142, 0.642, 0.7118], ["O", "8f", 0.0792, 0.8365, 0.1886]], "relaxed_in": "r²SCAN", "starting_structure": "a guess, made by putting other elements into another crystal's structure, with its cell estimated from like compounds, by learned potentials and a fit to DFT's volumes"}, "values": {"band_gap_eV": 3.26, "gap_type": "indirect", "least_direct_gap_eV": 3.29, "band_gap_with_spin_orbit_eV": null}, "ground_state": {"method": "r²SCAN", "program": "our DFT code", "energy_above_hull_meV_per_atom": 4, "band_gap_eV": 0.65, "band_gap_with_spin_orbit_eV": 0.41, "magnetic_order": "antiferromagnetic"}, "run_times": {"this_property": ["Our DFT code, HSE06 single point with band energies, 2 runs (48 atoms, 3×3×3 k-mesh, bands at 6 k-points, spin-polarised): 20 to 26 min each on 32 vCPUs (Intel Xeon).", "Our DFT code, PBEsol+U single point, 2 runs (48 atoms, 4 k-points, spin-polarised): 47 to 99 s each on 4 vCPUs (Intel Xeon).", "Our DFT code, PBEsol+U search for the lowest filling of the orbitals (48 atoms, 4 k-points, spin-polarised, light settings): 5.7 min on 4 vCPUs (Intel Xeon).", "Together these used 25 vCPU-hours."]}}